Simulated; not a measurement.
{"formula": "TiO2", "space_group": "P2_1/c", "property": "point defect", "of": {"defect": "Al on Ti's site"}, "method": {"name": "r²SCAN supercell at one k-point, searched from several starting structures in PBEsol, relaxed in VASP, given its energies by single points in our DFT code, corrected for its size, and set against HSE06's band edges", "program": "VASP 6.6.1 for the supercells' structures, with our DFT code for their energies, our DFT code for the band edges and the permittivity, and pydefect 0.10.1 for the correction", "known_error": "Twenty-four acceptors' levels were 0.26 eV from measured ones on average, and mostly too deep, and localised holes were up to 0.8 eV too deep; formation energies were 0.5 eV off for Schottky and Frenkel pairs, nearly all in halides, and a like calculation of neutral oxygen vacancies was 0.8 eV off. All those tests but the oxygen vacancies' had VASP's energies for the supercells, and not our DFT code's. The cells weren't relaxed again in our DFT code, which would usually change the energies only slightly. A capture's relaxation and emission peak are more sensitive to that."}, "notes": ["Charges from +1 to −1 were calculated, in a supercell of 96 atoms whose images lie 10.1 Å apart. There, at one mean-value k-point, away from Γ, VASP relaxed nine defect structures with PBEsol, and then, with r²SCAN, the best at each charge that the defect held. A relaxation stops, often at its first step in the second functional, once it is predicted to gain under 4 meV more in the first or 8 meV in the second, and that gain is counted. One that runs out of steps may have up to 50 meV left. The size correction (after Kumagai and Oba) uses a static permittivity of 21 to 30 by axis.", "The remaining notes are on the crystal's structure and ground state.", "The gap in r²SCAN is typically 20 to 30% too narrow, by our tests."], "caution": "Some of these results are doubtful; see the notes after them.", "structure": {"cell": {"a": 4.804, "b": 4.866, "c": 5.04, "beta": 99.87}, "sites": [["Ti", "4e", 0.223, 0.0545, 0.2855], ["O", "4e", 0.0537, 0.742, 0.5366], ["O", "4e", 0.4365, 0.1777, 0.6477]], "relaxed_in": "r²SCAN", "starting_structure": "a calculated one from the Materials Project"}, "values": {"host_band_gap_eV": 3.84, "stable_charges": [1, 0, -1], "transition_levels": [{"charges": "+1/0", "above_valence_band_eV": null, "below_conduction_band_eV": null}, {"charges": "0/-1", "above_valence_band_eV": null, "below_conduction_band_eV": null}], "formation_energy_with_fermi_level_at_valence_band_top_eV": {"+1": null, "0": 2.39, "-1": 2.94}, "formation_energy_with_fermi_level_in_mid_gap_eV": 1.02, "growth_for_these_energies": {"favours_the_defect": "most", "chemical_potentials_from_elements_at_0_K_eV": {"Al": -6.62, "Ti": -7.66}, "in_equilibrium_with": ["O₂ gas at 1000 K and 1 bar", "solid Al₂O₃ from the Materials Project"]}, "unpaired_electrons": {"+1": null, "0": 1, "-1": 0}, "capture_of_a_carrier": {"charge_before": 0, "captures": "electron", "zero_phonon_line_eV": 3.3, "relaxation_energy_eV": 0.7, "mean_phonon_energy_meV": 67, "huang_rhys_factor": 10.5, "classical_barrier_to_nonradiative_capture_eV": 2.43, "emission_peak_if_radiative_eV": 2.6, "emission_width_at_300_K_eV": 0.55}}, "ground_state": {"method": "r²SCAN", "program": "our DFT code", "energy_above_hull_meV_per_atom": 41, "magnetic_order": "none"}, "notes_on_the_results": {"notes": ["Aligned by the mean electrostatic potential, HSE06's valence-band top lies 0.60 eV below r²SCAN's, and its conduction-band bottom 0.56 eV above r²SCAN's, whose gap is 2.68 eV with the supercell's settings. Unless it is said below, a deep level stays put while those edges move, so its depth changes by that edge's shift.", "The formation energies and levels are from single points in our DFT code with r²SCAN, at the same k-point, on the structures that VASP relaxed: the perfect cell's and the defect's at charges of +1, 0 and −1, and also as the trapped hole distorts it. The elements' energies are our DFT code's too, as the chemical potentials are. The structures, the spins, the orbitals that decide which states count and the relaxation that follows a capture are VASP's. So are r²SCAN's own gap and band edges above.", "At the level (0/−1) the hole is localised on a single O (one with 3 Ti neighbours). Its energy is taken from the orbital that it empties, in the distorted cell with that orbital filled, since r²SCAN would spread it out, and moves with the valence-band top from r²SCAN to HSE06.", "At a charge of −1, it has 6 O at 1.85 to 2.03 Å, where Ti had 7 O at 1.86 to 2.22 Å (of which 1 O is now 2.58 Å away). At a charge of +1, it has 7 O at 1.86 to 2.21 Å, where Ti had 7 O at 1.86 to 2.22 Å, and lies 0.3 Å off the site, and two O have formed a bond of 1.51 Å. At a charge of 0 the defect has the localised hole. 54% of its orbital is on one O, with 13% in all on two more O nearby. The first O's 3 bonds to Ti, of 1.93 to 2.08 Å, lengthen by between 0.05 and 0.10 Å.", "At a charge of 0 the defect can capture an electron from the conduction-band bottom, which frees 3.30 eV. The atoms then move, by 1.4 amu^½ Å in mass-weighted distance, and give 0.70 eV to phonons, so the emission peaks at 2.60 eV. Of that relaxation, 0.21 eV is the correction for the cell's size, mostly for the ions' polarisation beyond it. The motion and its forces are only those within the cell. By the forces that set off that motion, the phonons' mean energy is 67 meV, and so the Huang–Rhys factor is 10. That makes the band 0.51 eV wide at half its height in the cold, and 0.55 eV at 300 K. The two states' parabolas cross 2.4 eV up, which is the classical barrier to capture without light. Any error in HSE06's gap passes into these energies. Stiff modes rule the phonons' mean energy, so the Huang–Rhys factor is a lower bound. In our tests in GaN, this method's emission peaks were 0.15 to 0.9 eV too low.", "O₂ is taken as no richer than at 1000 K and 1 bar, and all else is at 0 K. With the Fermi level less than 0.90 eV below the conduction-band bottom its energy is below zero, so it would form until it had pushed the Fermi level back.", "The charge 0 is stable by only 0.04 eV, which is within this method's error, so it may not be stable at all. This Al has no valence electron left to give once the defect's charge is −1, so at +1 the further holes are on the host's atoms. Only the nearest neighbours are listed, so longer bonds may be left out. In such a compound of Ti, HSE06's gap may be too wide as well as too narrow, and the levels' depths err with it. The edges' error also passes into the formation energies of charged states, and of those with a shallow or localised carrier.", "With two or more holes, this defect may have a lower structure than the search found, since two O atoms can then bond, and not every pair was tried. So the values that this is likeliest to change aren't given, and the others are for the structures that were found.", "The remaining notes are on the crystal's structure and ground state.", "The crystal lies 41 meV per atom above another structure of this formula, a measured one (COD 7206075) in space group I4_1/amd.", "Another structure of this formula, a measured one (COD 9001681) in space group P4_2/mnm, lies 27 meV per atom below the crystal."]}, "run_times": {"this_property": ["Our DFT code, r²SCAN single point (12 atoms, 90 k-points): 7 s on 4 vCPUs (AMD EPYC).", "Our DFT code, HSE06 single point with band energies (12 atoms, 90 k-points, bands at 5 k-points): 59 s on 16 vCPUs (AMD EPYC).", "Our DFT code, r²SCAN single point with band energies (12 atoms, 160 k-points, bands at 4 k-points): 10 s on 4 vCPUs (AMD EPYC).", "Our DFT code, r²SCAN DFPT Γ-point phonons, permittivity and Born charges with their ground state (12 atoms, 126 k-points, further k-points of its own for the field's response): 22 s on 16 vCPUs (AMD EPYC).", "pydefect, finite-size charge corrections, 19 runs: 2 to 4 s each on 4 vCPUs (AMD EPYC), summing to 51 s.", "Our DFT code, r²SCAN single point, 5 runs (96 atoms, 1 k-point): from 77 s (charged cell) to 2.8 min (spin-polarised) on 4 vCPUs (Intel Xeon), summing to 8.1 min.", "Our DFT code, r²SCAN single point with band energies (12 atoms, 160 k-points, bands at 18 k-points): 14 s on 4 vCPUs (Intel Xeon).", "Its runs, timed or not, include those on the perfect crystal, and any on an element, but not those behind its hull of competing phases."]}}